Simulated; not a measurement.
{"formula": "Cs3BaGe2Cl9", "space_group": "P-3m1", "property": "relaxed structure and formation energy", "method": {"name": "r²SCAN+rVV10", "program": "dft"}, "notes": ["A learned potential took the relaxation's first steps, and DFT finished it. No distortion of lower symmetry was looked for, except any that an order of spins or orbitals brings, so the crystal may be unstable against one.", "The hull is built from a list of measured and predicted phases of these elements, in the same method. Most of those were relaxed by a learned potential and then loosely by DFT, which in a few left the potential's cell as it was.", "A label such as Cs1 counts that element's sites, in the structure's order.", "The formation energy is relative to bcc Cs, bcc Ba, diamond Ge and Cl₂ molecules.", "Our list of phases has no other structure of this formula, so none was compared.", "The gap of a halide in r²SCAN+rVV10 is typically 25 to 35% too narrow, by our tests."], "structure": {"cell": {"a": 7.652, "c": 9.709}, "sites": [["Cs", "1a", 0, 0, 0], ["Cs", "2d", "1/3", "2/3", 0.2983], ["Ba", "1b", 0, 0, 0.5], ["Ge", "2d", "1/3", "2/3", 0.846], ["Cl", "3e", 0.5, 0, 0], ["Cl", "6i", 0.1756, 0.8244, 0.6885]], "relaxed_in": "r²SCAN+rVV10", "before_relaxation": {"source": "a calculated one from the Alexandria database", "space_group": "P-3m1", "cell": {"a": 7.8, "c": 9.952}, "sites": [["Cs", "1a", 0, 0, 0], ["Cs", "2d", "1/3", "2/3", 0.2866], ["Ba", "1b", 0, 0, 0.5], ["Ge", "2d", "1/3", "2/3", 0.843], ["Cl", "3e", 0.5, 0, 0], ["Cl", "6i", 0.1754, 0.8246, 0.6891]]}}, "values": {"formation_energy_eV_per_atom": -1.916, "energy_above_hull_meV_per_atom": 68, "cohesive_energy_eV_per_atom": 3.55, "band_gap_eV": 2.8, "gap_is_direct": true, "least_direct_gap_eV": 2.8, "density_g_per_cm3": 3.37, "volume_Å3_per_atom": 32.82, "magnetic_order": "none", "dimensions_of_bonding": 3, "is_polar": false, "nearest_neighbours_Å": {"Ge–Cl": 2.59, "Ba–Cl": 2.96, "Cs–Cl": 3.64}, "neighbours": {"Cs1": "12 Cl (6 at 3.82 and 6 at 3.83 Å) [CsCl₁₂ cuboctahedron]", "Cs2": "12 Cl (3 at 3.64, 6 at 3.83 and 3 at 4.33 Å) [CsCl₁₂ cuboctahedron]", "Ba": "6 Cl at 2.96 Å [BaCl₆ octahedron, angles 86 to 94°]", "Ge": "6 Cl (3 at 2.59 and 3 at 2.67 Å) [GeCl₆ octahedron]", "Cl1": "2 Ge at 2.67 Å (180° apart) and 4 Cs (2 at 3.64 and 2 at 3.83 Å)", "Cl2": "1 Ge at 2.59 Å, 1 Ba at 2.96 Å and 4 Cs (1 at 3.82, 2 at 3.83 and 1 at 4.33 Å)"}, "lowest_mixture_of_other_formulas": [{"formula": "CsGeCl3", "space_group": "R3m", "share_of_atoms": 0.667, "formation_energy_eV_per_atom": -1.599, "structure_is_from": "the Materials Project"}, {"formula": "BaCl2", "space_group": "Pnma", "share_of_atoms": 0.2, "formation_energy_eV_per_atom": -3.03, "structure_is_from": "the Materials Project"}, {"formula": "CsCl", "space_group": "Pm-3m", "share_of_atoms": 0.133, "formation_energy_eV_per_atom": -2.341, "structure_is_from": "the Materials Project"}], "energy_above_that_mixture_meV_per_atom": 68}, "notes_on_the_results": {"notes": ["Through its 6 Cl, Ba shares corners with 6 Ge. Through its 6 Cl, Ge shares corners with 3 Ba and 3 Ge (Ge–Cl–Ge 180°). That count leaves out Cs.", "No moments survive from a start with parallel spins.", "The band gap is direct, at Γ."], "on_the_method": {"known_error": "On compounds with a large volume per atom in our tests, it missed measured formation enthalpies by 0.06 eV per atom and volumes by 1.7% on average. Its competing phases and elements may have used any of our builds. Put on one zero, their energies agreed within 0.13 meV per atom in nine of ten, but about one magnetic run in fifty ended in another state."}}, "run_times": {"relaxation_and_ground_state": ["The learned potential PET-MAD, first guess at the structure, which DFT may not use (15 atoms): 15 s on 4 vCPUs (AMD EPYC).", "r²SCAN+rVV10 single point, 2 runs (15 atoms): 22 s (100 k-points) and 23 s (18 k-points, spin-polarised) on 4 vCPUs (Intel Xeon).", "r²SCAN+rVV10 relaxation (15 atoms, 18 k-points, 7 steps): 30 s on 4 vCPUs (Intel Xeon).", "r²SCAN+rVV10 single point with band energies (15 atoms, 18 k-points, bands at 24 k-points): 16 s on 16 vCPUs (Intel Xeon).", "r²SCAN+rVV10 single point with band energies (15 atoms, 18 k-points, bands at 3 k-points): 13 s on 4 vCPUs (Intel Xeon).", "Together these used 11 vCPU-minutes."]}}